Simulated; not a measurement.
{"material": "amorphous SiO₂/largely crystalline HfO₂ with an oxide layer of 50% Be and 50% Mg, at 10.9×10¹⁴ cations/cm²", "family": "thinner and thicker dipole layers between amorphous silica and largely crystalline hafnia", "design": {"dopant": "Be", "codopant": "Mg", "share": 50, "cations": 12}, "added_cations_1e14_per_cm2": {"Be": 5.44, "Mg": 5.44}, "method": "Learned potentials made this structure. NEP89 quenched the two films, and PET-MAD relaxed them, and then, with every mass set to 25 u, melted the middle of the stack at 5000 K, held it at 3200 K for 4.5 ps, cooled it to 1400 K in 9 ps and then to 100 K, and relaxed it. r²SCAN at 500 eV (PAW, Γ point, dipole correction) then relaxed it for up to 12 steps, towards 0.12 eV/Å. Atoms tagged 0 stayed where the potentials put them, and those tagged 2 moved as one body. The undoped stacks' and crystalline oxides' values were calculated beforehand in the DFT code, with the same PAW files. A threshold shift is the vacuum step of a blank, which is the same stack with a layer of HfO₂, less this stack's. The blank's layer has as many cations as this one. What HSE06 adds to the blank is taken from a blank with eight. No cell was tested for whether bonds still join the silica to the hafnia.", "check_against_measurements": "At this dose the method failed its check. With La, Al and Y, mean shifts from the blank were 0.37 V off, where predicting no shift gives 0.29, though the three came out in the measured order. From the stack with no layer, which wasn't the check's zero, they were 0.20 V off. The measured values were interpolated or scaled from other doses, and the other elements and quantities are unchecked at this one. No measured shift was compared for Be. Measured with Mg alone, in other stacks: −0.2 V (Ritzenthaler et al., ICICDT 2015) and −0.5 V (Sato et al., VLSI Symposium 2008), both at unknown doses.", "limits": "There is no silicon channel, gate metal or fixed charge, and the layer was put at the interface by hand. The potentials have no explicit long-range electrostatics. PET-MAD's energies favour large dipoles more than r²SCAN's do, so it probably exaggerates differences between layers. The slab's free faces can set its gap. The melt's height is fixed by an assumed volume for each oxide, which the added thickness mostly repeats.", "note": "This is one small glass. Its step scatters from glass to glass by 0.6 to 1.2 V, depending on the layer, so only the mean of many is a prediction. A state's shares are as the DFT code divides it among the atoms, and another division would give other shares.", "zero_of_the_shifts": "The blank only adds HfO₂ to HfO₂, which should shift nothing, yet its vacuum step lies 0.41 ± 0.05 V from that of the stack with no layer, for an unknown cause. So the zero of these shifts is unsure by about that much, and those from the blank were mostly more negative than the measured ones. This layer's mean shift is negative from the blank and positive from the stack with no layer, so the calculation doesn't show which way it moves a threshold.", "threshold_shift_of_all_cells_V": {"mean": -0.399, "standard_error": 0.084, "cells": 128, "mean_from_the_stack_with_no_layer": 0.011}, "r2SCAN": {"vacuum_step_hafnia_less_silica_eV": -0.971, "slab_gap_eV": 4.222, "highest_filled_state_shares": {"Si": 0.0, "O": 0.96, "Hf": 0.04, "Mg": 0.0, "Be": 0.0}, "lowest_empty_state_shares": {"Si": 0.11, "O": 0.61, "Hf": 0.04, "Mg": 0.16, "Be": 0.08}, "threshold_shift_V": -0.613, "largest_force_left_eV_per_angstrom": 0.28, "dopants": {"Be": {"effective_coordination_number": 3.22, "oxygen_bond_angstrom": 1.578, "share_of_its_oxygens_on_Si": 0.6, "share_of_its_oxygens_on_Hf": 0.53}, "Mg": {"effective_coordination_number": 3.93, "oxygen_bond_angstrom": 2.022, "share_of_its_oxygens_on_Si": 0.68, "share_of_its_oxygens_on_Hf": 0.42}}, "Si_O_Si_bridges": 39, "oxygens_on_one_Si": 18, "O_O_bonds": 0}, "structure_from_the_learned_potentials": {"cell_angstrom": [10.5, 10.5, 28.0], "elements": "Si Si O O O O O Si O O Si O O O Si O O O Si O O Si Si O O O O Si O O O O Si O Si O Si O Si O O O O O Si O Si Si Si O O Si Si O O O O O O Si O O O O O Si O Si Si O Si O O O O Hf O Hf Hf Hf O O O O O O Hf Hf Hf O O O Hf Hf Hf O O O O O Hf O O O O Hf Hf O O Hf O Hf O O O Hf Hf O O O Hf Hf O O Hf O Hf Hf O Hf O Hf O O O O O O O O O O O O Mg Be O Mg O O O O Be Mg Mg O Be Mg Be O Be O Be O O Mg O O", "tags": "000111010100000011001001000110110001111011011111100000000101101100010110222122122112112112122112112122221111222212121212121111222122111111112222111111111111111111111111", "positions_angstrom": [[7.484, 8.54, 6.017], [7.099, 0.85, 6.006], [1.597, 6.34, 5.675], [3.196, 1.068, 14.584], [5.367, 2.839, 15.468], [9.032, 9.105, 15.529], [4.735, 9.194, 8.684], [3.061, 10.39, 11.024], [6.748, 2.186, 5.14], [0.143, 5.683, 10.221], [2.865, 2.581, 6.142], [6.34, 3.605, 7.25], [8.898, 7.745, 6.064], [1.711, 3.65, 5.706], [1.023, 4.974, 6.317], [5.766, 0.5, 6.906], [4.62, 0.28, 11.182], [5.298, 5.588, 14.623], [5.43, 6.338, 5.781], [4.28, 2.982, 5.502], [6.915, 10.364, 12.123], [6.027, 9.98, 8.156], [9.657, 0.68, 7.836], [8.744, 7.876, 10.276], [5.428, 6.012, 7.396], [2.886, 7.628, 7.632], [1.308, 4.886, 7.919], [5.728, 3.615, 10.677], [2.738, 5.897, 10.201], [9.919, 5.189, 6.125], [6.636, 0.222, 9.453], [0.497, 8.437, 10.191], [6.574, 5.019, 8.033], [10.076, 2.051, 8.631], [5.82, 3.424, 5.709], [1.703, 3.488, 9.966], [6.169, 0.645, 10.93], [4.318, 3.081, 10.038], [9.908, 2.715, 13.897], [6.456, 7.503, 5.351], [6.553, 2.24, 11.048], [4.814, 6.912, 12.15], [7.07, 8.876, 7.566], [3.295, 5.212, 12.871], [4.94, 5.521, 13.039], [6.431, 4.634, 9.613], [8.525, 7.704, 14.827], [3.099, 9.984, 14.094], [9.614, 9.361, 10.265], [3.097, 2.569, 7.742], [2.08, 8.963, 5.546], [1.762, 10.338, 6.376], [2.645, 7.499, 6.027], [8.332, 1.097, 7.026], [2.472, 10.2, 7.82], [7.482, 9.965, 5.206], [10.321, 6.966, 8.076], [2.856, 9.047, 10.159], [4.007, 6.961, 5.338], [10.131, 7.137, 9.696], [2.414, 1.179, 10.201], [2.395, 1.121, 5.622], [9.35, 9.918, 8.784], [5.65, 4.387, 12.108], [0.201, 0.15, 6.706], [9.241, 6.435, 6.954], [7.943, 5.784, 7.646], [1.513, 5.077, 9.528], [3.154, 8.936, 8.554], [9.646, 0.1, 11.28], [2.927, 2.547, 9.381], [5.884, 4.93, 5.053], [5.63, 4.175, 20.93], [5.632, 7.676, 20.924], [8.157, 0.682, 21.124], [0.096, 7.648, 18.877], [8.154, 7.68, 21.121], [4.373, 0.675, 22.508], [5.34, 0.618, 18.736], [9.623, 4.178, 22.519], [2.903, 7.672, 21.114], [4.475, 9.119, 14.168], [4.069, 4.476, 16.896], [0.382, 0.688, 20.926], [9.278, 0.768, 17.148], [1.569, 5.949, 19.229], [4.374, 4.174, 22.513], [8.021, 2.378, 17.61], [2.714, 9.406, 17.51], [5.663, 2.428, 22.887], [9.546, 9.529, 19.029], [0.379, 4.176, 20.936], [9.623, 7.679, 22.508], [8.092, 5.85, 17.655], [0.15, 4.061, 18.822], [3.224, 2.421, 22.942], [4.215, 9.369, 18.989], [9.112, 4.092, 17.307], [0.415, 9.43, 22.87], [6.791, 0.642, 17.361], [1.791, 9.426, 21.403], [0.381, 7.674, 20.926], [2.907, 0.679, 21.117], [3.224, 9.424, 22.928], [1.989, 5.825, 15.243], [0.246, 0.751, 18.801], [5.318, 4.224, 18.763], [6.576, 4.364, 17.144], [8.473, 5.934, 22.941], [9.626, 0.68, 22.511], [5.634, 0.686, 20.928], [1.787, 2.426, 21.416], [9.42, 2.36, 19.064], [5.662, 9.427, 22.875], [4.082, 0.38, 17.026], [7.039, 5.928, 21.413], [3.81, 2.33, 16.354], [8.155, 4.179, 21.133], [3.934, 7.655, 16.991], [3.224, 5.928, 22.939], [5.368, 7.693, 18.761], [7.042, 9.43, 21.411], [1.44, 2.427, 19.294], [6.59, 7.812, 17.116], [8.111, 9.467, 17.598], [4.359, 2.44, 18.421], [4.372, 7.673, 22.503], [1.787, 5.923, 21.415], [8.476, 9.429, 22.939], [2.696, 5.946, 17.496], [0.413, 5.93, 22.887], [7.039, 2.43, 21.418], [4.213, 5.957, 18.951], [9.061, 7.625, 17.583], [6.78, 9.369, 19.243], [1.341, 7.666, 17.208], [6.757, 5.96, 19.231], [10.271, 4.216, 14.606], [6.766, 2.528, 19.22], [1.573, 9.392, 19.243], [8.475, 2.428, 22.947], [5.663, 5.927, 22.88], [0.415, 2.425, 22.89], [2.903, 4.175, 21.13], [5.408, 7.691, 15.469], [3.394, 6.212, 11.519], [1.343, 0.387, 17.125], [10.47, 0.189, 15.635], [7.092, 7.96, 14.129], [9.895, 2.67, 12.273], [9.551, 5.814, 19.119], [9.929, 7.052, 14.141], [5.462, 4.359, 15.877], [0.044, 2.037, 10.502], [8.449, 1.056, 12.568], [0.592, 1.665, 14.411], [9.522, 5.6, 14.699], [1.082, 7.564, 15.179], [2.041, 2.04, 14.366], [1.937, 9.298, 15.02], [1.191, 4.379, 15.611], [2.532, 10.136, 12.53], [2.725, 4.889, 14.268], [1.286, 4.373, 17.162], [2.411, 3.445, 14.892], [5.894, 8.739, 12.794], [8.325, 6.161, 15.553], [8.574, 1.953, 14.361]]}, "structure_after_r2SCAN": {"cell_angstrom": [10.5, 10.5, 28.0], "elements": "Si Si O O O O O Si O O Si O O O Si O O O Si O O Si Si O O O O Si O O O O Si O Si O Si O Si O O O O O Si O Si Si Si O O Si Si O O O O O O Si O O O O O Si O Si Si O Si O O O O Hf O Hf Hf Hf O O O O O O Hf Hf Hf O O O Hf Hf Hf O O O O O Hf O O O O Hf Hf O O Hf O Hf O O O Hf Hf O O O Hf Hf O O Hf O Hf Hf O Hf O Hf O O O O O O O O O O O O Mg Be O Mg O O O O Be Mg Mg O Be Mg Be O Be O Be O O Mg O O", "tags": "000111010100000011001001000110110001111011011111100000000101101100010110222122122112112112122112112122221111222212121212121111222122111111112222111111111111111111111111", "positions_angstrom": [[7.484, 8.54, 6.017], [7.099, 0.85, 6.006], [1.597, 6.34, 5.675], [3.036, 1.157, 14.202], [5.236, 2.931, 14.949], [8.944, 9.286, 14.809], [4.735, 9.194, 8.684], [3.062, 10.416, 10.884], [6.748, 2.186, 5.14], [0.094, 5.653, 10.225], [2.865, 2.581, 6.142], [6.34, 3.605, 7.25], [8.898, 7.745, 6.064], [1.711, 3.65, 5.706], [1.023, 4.974, 6.317], [5.766, 0.5, 6.906], [4.644, 0.177, 11.146], [5.215, 5.762, 14.331], [5.43, 6.338, 5.781], [4.28, 2.982, 5.502], [6.904, 10.414, 12.077], [6.027, 9.98, 8.156], [9.657, 0.68, 7.836], [8.722, 7.861, 10.254], [5.428, 6.012, 7.396], [2.886, 7.628, 7.632], [1.308, 4.886, 7.919], [5.709, 3.664, 10.616], [2.68, 6.02, 9.989], [9.919, 5.189, 6.125], [6.653, 0.228, 9.432], [0.487, 8.4, 10.205], [6.574, 5.019, 8.033], [10.076, 2.051, 8.631], [5.82, 3.424, 5.709], [1.681, 3.525, 9.995], [6.175, 0.697, 10.892], [4.274, 3.214, 10.003], [9.681, 2.853, 13.778], [6.456, 7.503, 5.351], [6.47, 2.28, 10.949], [4.804, 7.007, 11.814], [7.07, 8.876, 7.566], [3.313, 5.293, 12.494], [4.929, 5.652, 12.756], [6.465, 4.672, 9.595], [8.455, 7.803, 14.248], [2.997, 10.064, 13.788], [9.611, 9.322, 10.28], [3.097, 2.569, 7.742], [2.08, 8.963, 5.546], [1.762, 10.338, 6.376], [2.645, 7.499, 6.027], [8.332, 1.097, 7.026], [2.472, 10.2, 7.82], [7.482, 9.965, 5.206], [10.321, 6.966, 8.076], [2.839, 9.014, 10.13], [4.007, 6.961, 5.338], [10.109, 7.113, 9.697], [2.505, 1.2, 10.073], [2.395, 1.121, 5.622], [9.366, 9.942, 8.82], [5.721, 4.462, 12.019], [0.201, 0.15, 6.706], [9.241, 6.435, 6.954], [7.943, 5.784, 7.646], [1.474, 5.088, 9.507], [3.154, 8.936, 8.554], [9.626, 0.019, 11.346], [2.902, 2.619, 9.361], [5.884, 4.93, 5.053], [5.624, 4.246, 20.364], [5.626, 7.747, 20.358], [8.152, 0.753, 20.558], [0.085, 7.709, 18.314], [8.149, 7.751, 20.555], [4.368, 0.746, 21.941], [5.412, 0.712, 18.163], [9.617, 4.249, 21.953], [2.898, 7.743, 20.548], [4.346, 9.184, 13.823], [3.985, 4.506, 16.422], [0.377, 0.759, 20.36], [9.364, 0.699, 16.61], [1.551, 6.03, 18.704], [4.369, 4.244, 21.947], [8.083, 2.382, 16.842], [2.77, 9.484, 17.055], [5.658, 2.498, 22.321], [9.543, 9.539, 18.507], [0.373, 4.246, 20.37], [9.618, 7.75, 21.942], [8.056, 5.957, 17.068], [0.073, 4.131, 18.279], [3.218, 2.492, 22.376], [4.249, 9.456, 18.49], [9.059, 4.206, 16.755], [0.409, 9.501, 22.304], [6.841, 0.67, 16.747], [1.786, 9.497, 20.837], [0.376, 7.745, 20.36], [2.902, 0.749, 20.551], [3.219, 9.494, 22.362], [1.93, 5.912, 14.744], [0.26, 0.824, 18.27], [5.335, 4.26, 18.217], [6.51, 4.522, 16.565], [8.468, 6.004, 22.375], [9.621, 0.75, 21.945], [5.628, 0.756, 20.362], [1.782, 2.496, 20.85], [9.417, 2.399, 18.386], [5.657, 9.497, 22.309], [4.148, 0.432, 16.491], [7.034, 5.999, 20.847], [3.718, 2.392, 15.898], [8.149, 4.25, 20.567], [3.949, 7.729, 16.52], [3.219, 5.999, 22.373], [5.368, 7.746, 18.246], [7.036, 9.501, 20.845], [1.412, 2.518, 18.747], [6.63, 7.843, 16.608], [8.132, 9.506, 17.064], [4.33, 2.485, 17.921], [4.366, 7.744, 21.937], [1.781, 5.994, 20.849], [8.47, 9.5, 22.373], [2.692, 6.018, 17.02], [0.408, 6.001, 22.321], [7.034, 2.5, 20.852], [4.216, 6.014, 18.438], [9.166, 7.705, 16.848], [6.801, 9.443, 18.678], [1.38, 7.743, 16.706], [6.762, 6.039, 18.683], [10.218, 4.367, 14.174], [6.77, 2.58, 18.573], [1.573, 9.463, 18.708], [8.47, 2.499, 22.381], [5.657, 5.998, 22.313], [0.41, 2.496, 22.324], [2.898, 4.245, 20.564], [5.383, 7.747, 15.041], [3.406, 6.338, 11.243], [1.476, 0.556, 16.664], [10.667, 0.119, 15.228], [6.982, 8.0, 13.627], [9.355, 2.588, 12.215], [9.51, 5.934, 18.543], [9.885, 7.163, 13.586], [5.368, 4.443, 15.417], [-0.326, 1.984, 10.536], [8.464, 0.74, 12.838], [0.401, 1.746, 14.062], [9.46, 5.73, 14.133], [1.004, 7.612, 14.721], [1.871, 2.118, 13.963], [1.812, 9.383, 14.678], [1.13, 4.51, 15.137], [2.343, 10.21, 12.292], [2.645, 4.937, 13.811], [1.242, 4.464, 16.664], [2.275, 3.524, 14.396], [5.719, 8.813, 12.412], [8.254, 6.248, 14.948], [8.436, 2.267, 14.622]]}, "run_times": ["melt and quench of 2 cells with the learned potential PET-MAD, 64 runs (168 atoms): 2,767 to 6,503 s each on 4 vCPUs (AMD EPYC, Intel Xeon).", "r²SCAN relaxation, 128 runs (168 atoms): 121 to 727 s each on 16 vCPUs (AMD EPYC, Intel Xeon).", "HSE06 single point, 4 runs (168 atoms): 395 to 955 s each on 16 vCPUs (AMD EPYC, Intel Xeon)."]}